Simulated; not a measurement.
{"formula": "CaSiTeO6", "space_group": "P-31c", "property": "spin–orbit splittings at the band edges", "method": {"name": "r²SCAN with spin–orbit coupling", "program": "dft", "known_error": "In our tests on 11 semiconductors with no atom heavier than tellurium, r²SCAN's split-off energies were typically 5% under the measured ones (in Carrier and Wei, arXiv:cond-mat/0403409), while its gaps are usually too narrow, and its spin splittings have had only one test against measurement (Sakano et al., arXiv:1205.3005)."}, "notes": ["The bands, and so the gap, were made self-consistent with spin–orbit coupling, with no atom moved.", "The crystal has an inversion, which with time reversal keeps every level twofold, so no band's spins are split.", "Coordinates of k are in the reciprocal axes of the conventional cell.", "The remaining notes are on the crystal's structure and ground state.", "The gap in r²SCAN is typically 20 to 30% too narrow, by our tests."], "structure": {"cell": {"a": 4.922, "c": 10.139}, "sites": [["Ca", "2b", 0, 0, 0], ["Si", "2c", "1/3", "2/3", 0.25], ["Te", "2d", "2/3", "1/3", 0.25], ["O", "12i", 0.0193, 0.385, 0.1482]], "relaxed_in": "r²SCAN", "starting_structure": "a calculated one from the Alexandria database"}, "values": {"r²SCAN_gap_without_the_coupling_eV": 4.32, "r²SCAN_gap_with_the_coupling_eV": 4.33, "valence_top_at": "near k = (0.33, 0.33, 0.48)", "conduction_bottom_at": "Γ", "valence_spin_splitting_meV": 0, "valence_spin_splitting_coefficient_α_eV_Å": 0, "conduction_spin_splitting_meV": 0, "conduction_spin_splitting_coefficient_α_eV_Å": 0}, "ground_state": {"method": "r²SCAN", "program": "dft", "energy_above_hull_meV_per_atom": 8, "magnetic_order": "none"}, "notes_on_the_results": {"notes": ["Without the coupling, neither edge is a threefold level that lies clear of the other bands, so no split-off energy is given."]}, "run_times": {"this_property": ["r²SCAN+SOC single point with band energies (18 atoms, 48 k-points, with a search for the band edges over many further k-points): 16 s on 16 vCPUs (AMD EPYC)."]}}